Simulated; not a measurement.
{"formula": "MgCdSn2P4", "space_group": "I-4", "property": "Seebeck coefficient against doping and temperature", "of": {"carriers": "holes"}, "method": {"name": "Boltzmann equation at a constant relaxation time, on r²SCAN's bands with spin–orbit coupling and without rVV10", "program": "The DFT code and BoltzTraP2 26.3.1"}, "notes": ["BoltzTraP2 interpolated the bands from 298 k-points that symmetry leaves distinct, and misses further points near the edges by about 2 meV.", "Each mass is that of one parabolic band with as many holes and the same conductivity or Seebeck coefficient.", "The values without an axis are for grains of all orientations side by side.", "While one sign of carrier conducts, the coefficient depends on how the relaxation time changes with energy, and not on its length. The second set of values has scattering in proportion to the density of states, which in doped crystals missed measurements by more, nearly always falling short, and sometimes had the wrong sign.", "Doping only moves the Fermi level in the static crystal's bands, which is crude at 10²¹ per cm³. Phonon drag and polarons are left out, and whether the crystal can be so doped or so heated isn't calculated.", "The remaining notes are on the crystal's structure and ground state.", "The gap in r²SCAN+rVV10 is typically 20 to 30% too narrow, by our tests."], "caution": "Some of these results are doubtful; see the notes after them.", "structure": {"cell": {"a": 5.898, "c": 11.496}, "sites": [["Mg", "2a", 0, 0, 0], ["Cd", "2c", 0, 0.5, 0.25], ["Sn", "2b", 0, 0, 0.5], ["Sn", "2d", 0, 0.5, 0.75], ["P", "8g", 0.2447, 0.2529, 0.6236]], "relaxed_in": "r²SCAN+rVV10", "starting_structure": "a calculated one from the Open Quantum Materials Database"}, "values": {"net_doping_per_cm3": [1e+18, 1e+19, 1e+20, 1e+21], "seebeck_coefficient_microvolt_per_K": {"300 K": [525, 334, 171, 58], "600 K": [652, 454, 265, 106], "900 K": [712, 515, 320, 142]}, "seebeck_coefficient_with_scattering_by_density_of_states_microvolt_per_K": {"300 K": [381, 201, 90, 33], "600 K": [540, 346, 176, 61], "900 K": [612, 424, 237, 86]}, "seebeck_coefficient_by_axis_microvolt_per_K": {"a": {"300 K": [531, 338, 171, 59], "600 K": [653, 456, 266, 107], "900 K": [713, 515, 320, 142]}, "c": {"300 K": [514, 326, 171, 57], "600 K": [649, 452, 263, 106], "900 K": [711, 513, 318, 143]}}, "conductivity_over_relaxation_time_1e18_per_ohm_m_s": {"300 K": [0.047, 0.46, 4.4, 41], "600 K": [0.043, 0.43, 4.2, 39], "900 K": [0.04, 0.4, 4.0, 37]}, "conductivity_over_relaxation_time_by_axis_1e18_per_ohm_m_s": {"a": {"300 K": [0.045, 0.45, 4.3, 40], "600 K": [0.042, 0.42, 4.1, 39], "900 K": [0.039, 0.39, 3.9, 36]}, "c": {"300 K": [0.051, 0.49, 4.6, 41], "600 K": [0.045, 0.44, 4.4, 40], "900 K": [0.041, 0.41, 4.1, 37]}}, "undoped_seebeck_coefficient_microvolt_per_K": {"900 K": -409}, "undoped_seebeck_coefficient_with_scattering_by_density_of_states_microvolt_per_K": {"900 K": -743}, "undoped_seebeck_coefficient_by_axis_microvolt_per_K": {"a": {"900 K": -433}, "c": {"900 K": -355}}, "undoped_conductivity_over_relaxation_time_1e18_per_ohm_m_s": {"900 K": 0.0012}, "undoped_conductivity_over_relaxation_time_by_axis_1e18_per_ohm_m_s": {"a": {"900 K": 0.0012}, "c": {"900 K": 0.0011}}, "undoped_carriers_of_each_sign_per_cm3": {"900 K": 6700000000000000.0}, "fermi_level_below_the_valence_band_top_eV": {"300 K": [-0.07, -0.01, 0.07, 0.23], "600 K": [-0.23, -0.11, 0.02, 0.21], "900 K": [-0.41, -0.23, -0.05, 0.19]}, "conductivity_mass_in_electron_masses": {"300 K": [0.6, 0.61, 0.64, 0.69], "600 K": [0.66, 0.66, 0.67, 0.72], "900 K": [0.7, 0.7, 0.71, 0.77]}, "seebeck_mass_in_electron_masses": {"300 K": [1.3, 1.3, 1.6, 2.0], "600 K": [1.7, 1.7, 1.8, 1.9], "900 K": [1.8, 1.8, 1.8, 1.9]}, "highest_power_factor_over_relaxation_time_1e10_W_per_m_K2_s": {"300 K": 16, "600 K": 46, "900 K": 74}, "doping_at_that_power_factor_per_cm3": {"300 K": 4e+20, "600 K": 7e+20, "900 K": 9e+20}, "seebeck_coefficient_at_that_power_factor_microvolt_per_K": {"300 K": 97, "600 K": 132, "900 K": 150}, "with_a_coefficient_of_at_least_100_microvolt_per_K": {"highest_power_factor_over_relaxation_time_1e10_W_per_m_K2_s": {"300 K": 16}, "doping_at_that_power_factor_per_cm3": {"300 K": 4e+20}, "seebeck_coefficient_at_that_power_factor_microvolt_per_K": {"300 K": 100}}, "gap_of_these_bands_eV": 1.36}, "ground_state": {"method": "r²SCAN+rVV10", "program": "dft", "energy_above_hull_meV_per_atom": 0, "magnetic_order": "none"}, "notes_on_the_results": {"notes": ["The bands have a gap of 1.36 eV, against a gap of 1.37 eV without spin–orbit coupling.", "Within 0.3 eV of their top, the valence bands have maxima at Γ (one valley), at Γ (one valley, 0.05 eV lower) and at Γ (one valley, 0.12 eV lower).", "The undoped values hang on the gap, and the coefficient above all on the assumption that electrons and holes have the same relaxation time. At 900 K they hold only for a perfect crystal, since a real one's defects can outnumber so few carriers. At 300 and 600 K the gap is too wide for the sums to give them.", "The highest power factor is sought among the dopings of 10¹⁷ to 10²¹ per cm³ that give the coefficient the carriers' own sign, and leave the Fermi level within 0.5 eV of the gap. At 300 K its coefficient is under 100 μV/K in size, so the carriers' own conduction of heat would leave a poor thermoelectric."], "on_the_method": {"known_error": "In our only tests with gaps over 1 eV in r²SCAN, on three oxides and TiCoSb, whose gaps reach 2.2 eV, it fell short of all 14 measured coefficients, typically by a third."}}, "run_times": {"this_property": ["r²SCAN single point, 2 runs (8 atoms): 5 s (4×4×4 k-mesh) and 18 s (200 k-points) on 4 vCPUs.", "r²SCAN single point with band energies (8 atoms, 4×4×4 k-mesh, bands at 62 k-points): 6 s on 16 vCPUs (AMD EPYC).", "r²SCAN single point with band energies (8 atoms, 4×4×4 k-mesh, bands at 3 k-points): 5 s on 4 vCPUs (Intel Xeon 6975P-C).", "r²SCAN+SOC single point with band energies, 4 runs (8 atoms, 4×4×4 k-mesh): from 12 s (bands at 18 k-points) to 36 s (bands at 131 k-points) on 16 vCPUs (AMD EPYC), summing to 96 s.", "BoltzTraP2, band interpolation and Boltzmann transport (8 atoms, 16 bands, 298 irreducible k-points): 13 s on 4 vCPUs (AMD EPYC).", "BoltzTraP2, band interpolation and search for valleys (8 atoms, 16 bands, 298 irreducible k-points): 11 s on 4 vCPUs (AMD EPYC).", "Together these used 31 vCPU-minutes."]}}